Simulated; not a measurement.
{"formula": "Pd7SnTe2", "space_group": "I4/mmm", "property": "band gap", "method": {"name": "HSE06, without phonons or spin–orbit coupling, but for the values that name the coupling", "program": "dft", "known_error": "In our tests HSE06 closed several narrow gaps, of up to 0.3 eV, and an optical one of 0.75 eV. A zero can also be false where the real crystal has a lower symmetry."}, "notes": ["The calculation keeps the crystal's symmetry, so it could miss a gap that needs orbitals or charges to order, or atoms to pair."], "values": {"band_gap_eV": 0.0, "band_gap_with_spin_orbit_eV": 0.0}, "structure": {"cell": {"a": 4.204, "c": 20.814}, "sites": [["Pd", "2a", 0, 0, 0], ["Pd", "4d", 0, 0.5, 0.25], ["Pd", "8g", 0, 0.5, 0.0883], ["Sn", "2b", 0, 0, 0.5], ["Te", "4e", 0, 0, 0.1684]], "relaxed_in": "r²SCAN", "starting_structure": "a calculated one from the Alexandria database"}, "ground_state": {"method": "r²SCAN", "program": "dft", "energy_above_hull_meV_per_atom": 57, "band_gap_eV": 0.0, "band_gap_with_spin_orbit_eV": 0.0, "magnetic_order": "none"}, "notes_on_the_results": {"notes": ["When HSE06 is made self-consistent with spin–orbit coupling, there is still no gap."]}, "run_times": {"this_property": ["HSE06 single point with band energies (10 atoms, 147 k-points, bands at 12 k-points): 29 s on 16 vCPUs (AMD EPYC).", "HSE06 single point (10 atoms, 147 k-points): 43 s on 16 vCPUs (Intel Xeon).", "r²SCAN+SOC single point with band energies (10 atoms, 144 k-points, with a search for the band edges over many further k-points): 18 s on 16 vCPUs (AMD EPYC).", "HSE06+SOC single point with band energies (10 atoms, 147 k-points, bands at 3 k-points): 7.6 min on 32 vCPUs (Intel Xeon).", "Together these used 4.5 vCPU-hours."]}}